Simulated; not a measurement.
{"step": "Ta(CH3O)2(NH)* → Ta(CH3O)(NH)* + CH3O*", "face": "ε-TaN(10-11)", "about": "Part of a network of reactions for the thermal atomic layer deposition of TaN on itself. The slab was cut from the crystal at rev-vdW-DF2's lattice (a = 5.210, c = 2.913 Å), and is 9.2 Å thick, with its lowest 58% of atoms held and N outermost. In rev-vdW-DF2 it had the lowest surface energy of 12 endings with the film's own formula, of 4 low-index faces that aren't polar, each in its smallest cell. In rev-vdW-DF2's tests of this slab with Cl, CO and an adatom, a finer k-mesh than the energies' moved an energy of adsorption by up to 0.02 eV (0.7%), a wider cell (where the site was the same) by 0.006 eV (0.3%), and more held layers by 0.03 eV (1.1%), where the percentages are of those energies' mean size. Vibrations are taken on a rigid slab, so by the reduced mass the stretch of a bond to one of its N, other than H's, can be a quarter or more too low. The film is taken to be this form of the crystal, though it may grow in another, or be amorphous.", "method": "Plane-wave PAW DFT in our DFT code. rev-vdW-DF2 made the structures and vibrations, from starts that learned potentials proposed, and r²SCAN+rVV10, optB88-vdW and RPBE are single points on those structures. optB88-vdW is close kin to rev-vdW-DF2, so their agreement shows little, and RPBE has no dispersion, so it binds large fragments too weakly. A star marks what is adsorbed. Each fragment is alone in its cell on a clean face, where a film that grows is crowded and rough. Energies are electronic, with no zero-point energy unless they say so. The slab is Ta48N48, with its lowest 56 atoms held, in a cell of 1.12 nm² by 27.5 Å, with a dipole correction. Its k-mesh is 2×2 shifted for structures and 3×3 shifted for energies, which are extrapolated from a Gaussian smearing of 0.2 eV. Each energy had a search for lower electronic states. rev-vdW-DF2's also tested for a magnet, and the other methods have spin only where it found one. Wavenumbers are with the slab held still, so by the reduced mass the stretch of a bond to one of its atoms is too low, by up to about half where that atom is much the lighter. Reactants and products are each at their lowest found, and apart, from runs that aren't among those timed here. Atoms count as bonded within 1.22 times the sum of their covalent radii plus 0.1 Å, and hollows of different stacking aren't told apart.", "search": "The learned potential PET-MAD began 18 scans and 40 guesses with the bonds half made, and refined the lowest, which it also tried at 24 other places. Another learned potential climbed from 32 copies of the lowest tops. DFT tried 3 of the lowest paths, and a lower one may exist. Moves between sites and conformers are taken to be faster than the step. One calculator jumped between all these structures, which is the likely cause of any warning on its trajectory's energy.", "known_errors": ["Against 15 barriers of small molecules on Ru, Rh, Ir and NiAl, derived from measurements (three are those of functionals that match molecular beams, one of them RPBE), the mean absolute error was 0.41 eV (46% of the mean size) in rev-vdW-DF2, 0.50 (55%) in r²SCAN+rVV10, 0.35 (39%) in optB88-vdW and 0.16 (18%) in RPBE. On average rev-vdW-DF2 put the 7 from the gas 0.56 eV (77%) too low, the 5 splittings on the surface 0.29 eV (31%) too low and the 3 recombinations 0.28 eV (22%) too high. In rev-vdW-DF2, 29 differences between them of over 0.2 eV (0.87 on average) were 58% off, and 86% had the right sign. So rev-vdW-DF2 missed our pass mark (0.2 eV and 25%, with differences under 50% off and 85% right in sign). RPBE met it. Trends between faces are barely tested. No measured case had a halogen, a precursor or a large ligand, or was on Mo or a silicide.", "In all 26 whole reactions that were checked against tabulated enthalpies (of metal halides, carbonyls and RuO₄), all four methods put the way from the gaseous precursor to the film too far uphill, by a mean 1.6 to 1.9 eV a molecule (47% to 57% of the mean size). Their spread doesn't show this error, and how it's shared among the steps is unknown.", "A random 162 steps were searched again on PET-MAD alone, about three times as hard and from another seed. In rev-vdW-DF2 its top was over 0.1 eV lower (about 14% of a typical barrier) in 24, and that much higher in 11. Only 10 of the lower ones were converged saddles that lead to the products, and those were at most 0.5 eV lower.", "As a test of the program alone, VASP made r²SCAN+rVV10 single points on the same structures for 1099 steps of smaller fragments without spin. Its barriers differed from our DFT code's by a mean 0.004 eV (0.6% of their mean size), and by at most 0.03."], "outcome": "The top is a saddle that was converged on DFT's forces, with a negative curvature along its mode. DFT relaxations from its two sides gave the structures before and after it. Those could stop at 0.05 eV/Å, so either may be a shelf and no true minimum.", "top_above_the_reactants_eV": {"rev-vdW-DF2": 1.19, "r²SCAN+rVV10": 1.34, "optB88-vdW": 1.22, "RPBE": 1.22, "range": "0.15 eV, 12% of their mean size (0.15 eV without RPBE)"}, "reaction_energy_eV": {"rev-vdW-DF2": 0.16, "r²SCAN+rVV10": 0.17, "optB88-vdW": 0.18, "RPBE": 0.05, "range": "0.13 eV, 93% of their mean size (0.02 eV without RPBE)", "signs": "agree"}, "rates": {"about": "By transition-state theory, at kT/h over the highest in free energy of the top and the two sides, with no tunnelling, diffusion or count of equivalent paths. Where two fragments meet, a constant is per site, and is to be multiplied by both coverages. The adsorbate's atoms vibrate harmonically on a rigid slab, with imaginary modes and those under 50 cm⁻¹ raised to that, which understates the entropy of what is loosely bound.", "°C": [200, 300, 400], "forward": {"rev-vdW-DF2_zero_point_change_to_the_top_eV": -0.04, "rev-vdW-DF2_prefactor_over_the_top_at_300_°C_per_s": "1.8e+13", "log10_rate_constant_per_s": {"rev-vdW-DF2": [1.0, 3.2, 4.7], "r²SCAN+rVV10": [-0.7, 1.8, 3.5], "optB88-vdW": [0.6, 2.8, 4.4], "RPBE": [0.6, 2.9, 4.4], "range": [1.7, 1.4, 1.2], "range_without_RPBE": [1.7, 1.4, 1.2]}}, "backward": {"rev-vdW-DF2_zero_point_change_to_the_top_eV": -0.04, "rev-vdW-DF2_prefactor_over_the_top_at_300_°C_per_s": "4.5e+12", "log10_rate_constant_per_s": {"rev-vdW-DF2": [2.1, 4.0, 5.3], "r²SCAN+rVV10": [0.5, 2.7, 4.2], "optB88-vdW": [1.9, 3.8, 5.2], "RPBE": [0.5, 2.7, 4.2], "range": [1.6, 1.3, 1.1], "range_without_RPBE": [1.6, 1.3, 1.1]}}}, "in_rev-vdW-DF2": {"apart": {"Ta(CH3O)2(NH)*": "Ta to 1 N and 4 Ta; O to 1 Ta; N to 2 Ta", "Ta(CH3O)(NH)*": "Ta to 1 N and 4 Ta; N to 2 Ta", "CH3O*": "O to 2 Ta"}, "along_the_path": {"before": {"eV_against_the_top_on_the_structures_mesh": -0.23, "parting_Ta1–O11_Å": 2.53, "bonded": "Ta to 2 N and 4 Ta; O to 2 Ta; N to 2 Ta"}, "top": {"eV_against_the_top_on_the_structures_mesh": 0.0, "parting_Ta1–O11_Å": 3.12, "bonded": "Ta to 2 N and 4 Ta; O to 2 Ta; N to 2 Ta"}, "after": {"eV_against_the_top_on_the_structures_mesh": -0.92, "parting_Ta1–O11_Å": 4.09, "bonded": "Ta to 2 N and 4 Ta; O to 1 Ta; N to 2 Ta"}}, "at_the_top": {"bonds_to_the_slab_Å": {"Ta1–N(s)": [2.02, 2.1], "Ta1–Ta(s)": [2.93, 2.94, 3.07, 3.53], "O11–Ta(s)": [2.03, 2.61], "N12–Ta(s)": [2.26, 2.31]}, "own_bonds_Å": {"Ta1–O6": 1.89, "C2–O6": 1.41, "C7–O11": 1.43, "Ta1–N12": 1.98}, "bader_charge_e": -0.26, "bader_charges_e": {"Ta1": 2.05, "C2": 0.53, "O6": -1.17, "C7": 0.48, "O11": -1.21, "N12": -1.43}, "work_function_eV": {"clean": 4.28, "with_it": 3.29}, "d_band_centre_of_the_bonded_atoms_when_clean_eV": 0.92, "largest_move_of_a_slab_atom_Å": 0.21, "wavenumbers_cm-1": "153i 39 55 78 94 97 122 134 159 161 178 184 195 263 374 392 507 595 631 698 1002 1117 1123 1137 1139 1145 1413 1430 1433 1439 1444 1446 2898 2916 2964 2983 2986 2991 3437", "structure_Å": "Ta1 0.00 0.00 1.09; C2 -0.25 1.66 3.85; H3 -0.43 2.65 3.41; H4 0.72 1.67 4.37; H5 -1.04 1.43 4.58; O6 -0.23 0.68 2.83; C7 -3.33 1.01 2.09; H8 -2.91 1.63 2.90; H9 -3.08 -0.04 2.29; H10 -4.42 1.13 2.07; O11 -2.77 1.41 0.83; N12 1.48 -1.29 0.88; H13 2.00 -1.85 1.56; Ta(s) -1.73 0.27 -1.27; Ta(s) 0.32 -2.41 -0.78; Ta(s) 0.25 2.92 -0.87; N(s) 0.31 0.87 -0.80; Ta(s) 2.45 0.22 -0.50; N(s) -1.29 -1.27 0.20; Ta(s) -2.95 2.94 -0.50"}}, "run_times": ["a search for a fragment's poses with the learned potential PET-MAD (109 atoms): 1,249 s on 16 vCPUs (Intel Xeon).", "a search for a step's saddles with the learned potential PET-MAD (109 atoms): 648 s on 16 vCPUs (Intel Xeon).", "rev-vdW-DF2 search for a saddle and its ends in our DFT code, with the learned potential PET-MAD choosing the steps (109 atoms): 2,064 s on 16 vCPUs (AMD EPYC).", "rev-vdW-DF2 relaxation of a slab in our DFT code (96 atoms): 72 s on 16 vCPUs (AMD EPYC).", "rev-vdW-DF2 single point on a slab in our DFT code, with a search for lower electronic states, 3 runs (96 to 109 atoms): 88 to 726 s each on 16 vCPUs (AMD EPYC, Intel Xeon).", "r²SCAN+rVV10 single point on a slab in our DFT code, with a search for lower electronic states, 2 runs (96 to 109 atoms): 280 to 704 s each on 16 vCPUs (AMD EPYC, Intel Xeon).", "optB88-vdW single point on a slab in our DFT code, with a search for lower electronic states, 2 runs (96 to 109 atoms): 127 to 143 s each on 16 vCPUs (AMD EPYC, Intel Xeon).", "RPBE single point on a slab in our DFT code, with a search for lower electronic states, 2 runs (96 to 109 atoms): 103 to 106 s each on 16 vCPUs (AMD EPYC, Intel Xeon).", "searches for saddles and their ends with a learned potential, and not DFT (109 atoms): 26 s on one shared H100.", "rev-vdW-DF2 force constants of an adsorbate by finite differences in our DFT code, 3 runs (109 atoms): 643 to 1,682 s each on 16 vCPUs (AMD EPYC)."]}